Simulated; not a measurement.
{"material": "Al₀.₁₂₅Ga₀.₈₇₅P₀.₆₈₇₅Sb₀.₃₁₂₅/Ge on Ge(110)", "family": "junctions between semiconductors of different families", "design": {"substrate": "Ge", "face": "110", "first": "Al0.125Ga0.875P0.6875Sb0.3125", "second": "Ge"}, "junction": "Al₀.₁₂₅Ga₀.₈₇₅P₀.₆₈₇₅Sb₀.₃₁₂₅/Ge on Ge(110)", "substrate": "Ge", "face": "110", "method": "VASP 6.6.1. Each layer is strained to the substrate's lattice and relaxed in r²SCAN+rVV10. Its band edges are HSE06's, plus the shift that spin–orbit coupling gives the valence edge in r²SCAN. A superlattice of the two, relaxed in r²SCAN, lines them up. An alloy's conduction edge is the centre of its lowest unfolded valley. In the first layer, high levels have a lower weight in that centre, which falls to nothing between 1.2 and 1.6 eV above the mean energy of the lower half of the valley's weight. In the first layer, the small cell gives only each valley's mean over its equivalent points, which is split as the same strain splits it in the parent crystals, by their HSE06 runs. A parent with no gap, or with no run under this sign of strain, takes a similar crystal's splitting. An alloy's valence edge comes from the centre of its cell's three top levels, split again by the standard three-band formula, with its parents' calculated splitting under this strain and the cell's own strength of spin–orbit coupling.", "check_against_measurements": {"summary": "Against 14 measured junctions between families, the barrier for holes missed by 0.38 eV on average and by up to 0.75. Ten have germanium or its tin alloy as one side, six of them from one laboratory, and all ten steps came out too large in size. Only two join a III–V to a II–VI, and both came out about 0.2 eV too small. The other two, with silicon and copper chloride, came out 0.6 eV too small, and silicon-rich layers were left out of these rules after that was seen. Ten were measured on (001), where the offset depends on the interface's make-up, and all were calculated on (110). Barriers for electrons missed by 0.34 on average, their changes were no better than predicting none, and the gaps weren't scored.", "properties": {"barrier for holes": {"bar": "missed, with values 0.38 eV off on average against a bar of 0.34, though its error in a change is 0.17 where predicting no change has 0.49", "least_change_taken_as_resolved": "0.65 eV"}}, "failed": {"barrier for electrons": "an error in a change of 0.34 eV, against a bar of 0.17 and 0.33 for predicting no change"}}, "limits": "The atoms are at rest and the interfaces abrupt. Each layer is taken as coherent and uniform, whether or not it could be grown so. This method's gaps are mostly too small, by up to about 0.3 eV in cubic III–V compounds, 0.5 in cubic II–VI ones and 0.9 in ZnO, so it can close a narrow gap that is really open. Real interfaces between families mix and dope each other, which is left out. Against the centre of the top levels in cells of 256 atoms, in r²SCAN without spin–orbit coupling, an alloy's valence edge was mostly within 0.04 eV, but up to 0.12 too low in alloys of very unlike anions, whose highest, partly localised level lay up to 0.18 above it. The small cell also mixes the valleys, so the conduction edge can lie 0.3 eV or more above the cell's lowest level, and is then uncertain by about 0.1. The check against measurements was made without the lower weight of high levels or the parents' splitting of the valleys, so it doesn't test those steps.", "definition": "A barrier is the step in energy that a carrier meets in passing from the first layer into the second, as the mean of the superlattice's two interfaces. For electrons it is the second layer's conduction edge less the first's, and for holes the first layer's valence edge less the second's.", "barriers_eV": {"HSE06": {"electrons": -0.336, "holes": -0.516}, "HSE06 with spin–orbit coupling": {"electrons": -0.336, "holes": -0.49}}, "alignment_as_calculated": "of type I, with both carriers in the second layer, though its smaller barrier is near enough to zero for the method's error to change the type", "first_layer": {"material": "Al0.125Ga0.875P0.6875Sb0.3125", "cell": "one special quasirandom structure of 32 atoms", "unstrained_a_by_Vegards_law_A": 5.65, "mean_strain_in_plane_percent": 0.0, "strain_along_growth_axis_percent": 0.02, "mean_tensile_stress_in_plane_GPa": 0.1, "mean_bond_lengths_A": {"Al–P": 2.376, "Al–Sb": 2.606, "Ga–P": 2.391, "Ga–Sb": 2.582}, "band_gap_eV": {"HSE06": 1.664, "HSE06 with spin–orbit coupling": 1.542}, "HSE06_valleys_above_conduction_edge_eV": {"Δ": [0.0, 0.0, 0.0], "X": [0.04, 0.04, 0.04], "L": [0.06, 0.06, 0.06, 0.06], "Γ": [0.15]}, "splitting_of_top_two_valence_bands_from_its_parents_under_this_strain_eV": 0.0, "small_cells_own_highest_level_above_the_valence_edge_eV": 0.101, "structure_before_relaxing": {"cell_A": [[7.99, 0.0, 0.0], [0.0, 11.3, 0.0], [0.0, 0.0, 7.99]], "symbols": ["Al", "P", "Ga", "Sb", "Ga", "P", "Ga", "P", "Ga", "Sb", "Ga", "P", "Ga", "Sb", "Ga", "P", "Ga", "P", "Ga", "P", "Ga", "P", "Ga", "P", "Ga", "Sb", "Ga", "Sb", "Ga", "P", "Al", "P"], "positions_A": [[0.0, 0.0, 0.999], [0.0, 1.412, 2.996], [1.998, 2.825, 2.996], [1.998, 4.238, 0.999], [0.0, 0.0, 4.994], [0.0, 1.412, 6.992], [1.998, 2.825, 6.992], [1.998, 4.238, 4.994], [0.0, 5.65, 0.999], [0.0, 7.062, 2.996], [1.998, 8.475, 2.996], [1.998, 9.888, 0.999], [0.0, 5.65, 4.994], [0.0, 7.062, 6.992], [1.998, 8.475, 6.992], [1.998, 9.888, 4.994], [3.995, 0.0, 0.999], [3.995, 1.412, 2.996], [5.993, 2.825, 2.996], [5.993, 4.238, 0.999], [3.995, 0.0, 4.994], [3.995, 1.412, 6.992], [5.993, 2.825, 6.992], [5.993, 4.238, 4.994], [3.995, 5.65, 0.999], [3.995, 7.062, 2.996], [5.993, 8.475, 2.996], [5.993, 9.888, 0.999], [3.995, 5.65, 4.994], [3.995, 7.062, 6.992], [5.993, 8.475, 6.992], [5.993, 9.888, 4.994]]}, "structure_after_relaxing": {"cell_A": [[7.99, 0.0, 0.0], [0.0, 11.3, 0.0], [0.0, 0.0, 7.992]], "symbols": ["Al", "P", "Ga", "Sb", "Ga", "P", "Ga", "P", "Ga", "Sb", "Ga", "P", "Ga", "Sb", "Ga", "P", "Ga", "P", "Ga", "P", "Ga", "P", "Ga", "P", "Ga", "Sb", "Ga", "Sb", "Ga", "P", "Al", "P"], "positions_A": [[0.143, 0.154, 0.986], [0.008, 1.416, 3.042], [2.023, 2.712, 3.144], [2.009, 4.158, 0.991], [-0.002, 0.028, 5.025], [0.006, 1.416, 6.958], [2.003, 2.684, 6.865], [2.031, 4.107, 5.024], [-0.176, 5.527, 1.001], [0.01, 7.06, 3.054], [2.009, 8.721, 2.983], [2.031, 10.009, 0.963], [0.031, 5.364, 5.003], [-0.004, 7.052, 6.941], [2.115, 8.581, 6.977], [2.021, 9.996, 5.01], [3.895, 0.161, 1.007], [3.99, 1.408, 3.041], [5.963, 2.781, 3.009], [5.943, 4.118, 0.971], [4.0, 0.051, 5.003], [3.992, 1.409, 6.963], [5.987, 2.754, 6.978], [5.973, 4.122, 5.014], [4.126, 5.661, 0.852], [3.997, 7.069, 3.026], [5.997, 8.641, 3.193], [5.993, 9.966, 0.982], [3.976, 5.497, 5.093], [3.984, 7.047, 6.917], [5.838, 8.496, 6.814], [5.971, 10.033, 5.044]]}}, "second_layer": {"material": "Ge", "cell": "four atoms", "unstrained_a_by_Vegards_law_A": 5.65, "mean_strain_in_plane_percent": 0.0, "strain_along_growth_axis_percent": -0.0, "mean_tensile_stress_in_plane_GPa": -0.1, "mean_bond_lengths_A": {"Ge–Ge": 2.447}, "band_gap_eV": {"HSE06": 0.812, "HSE06 with spin–orbit coupling": 0.716}, "HSE06_valleys_above_conduction_edge_eV": {"L": [-0.0, -0.0, 0.0, 0.0], "Γ": [0.09], "Δ": [0.24, 0.24, 0.24], "X": [0.44, 0.44, 0.44]}, "r2SCAN_splitting_of_top_two_valence_bands_eV": 0.0, "structure_before_relaxing": {"cell_A": [[3.995, 0.0, 0.0], [0.0, 5.65, 0.0], [0.0, 0.0, 3.995]], "symbols": ["Ge", "Ge", "Ge", "Ge"], "positions_A": [[0.0, 0.0, 0.999], [0.0, 1.412, 2.996], [1.998, 2.825, 2.996], [1.998, 4.238, 0.999]]}, "structure_after_relaxing": {"cell_A": [[3.995, 0.0, 0.0], [0.0, 5.65, 0.0], [0.0, 0.0, 3.995]], "symbols": ["Ge", "Ge", "Ge", "Ge"], "positions_A": [[0.0, 0.0, 0.999], [0.0, 1.412, 2.996], [1.998, 2.825, 2.996], [1.998, 4.238, 0.999]]}}, "superlattice_before_relaxing": {"cell_A": [[7.99, 0.0, 0.0], [0.0, 11.3, 0.0], [0.0, 0.0, 31.965]], "symbols": ["Al", "P", "Ga", "Sb", "Ga", "P", "Ga", "P", "Ga", "Sb", "Ga", "P", "Ga", "Sb", "Ga", "P", "Ga", "P", "Ga", "P", "Ga", "P", "Ga", "P", "Ga", "Sb", "Ga", "Sb", "Ga", "P", "Al", "P", "Al", "P", "Ga", "Sb", "Ga", "P", "Ga", "P", "Ga", "Sb", "Ga", "P", "Ga", "Sb", "Ga", "P", "Ga", "P", "Ga", "P", "Ga", "P", "Ga", "P", "Ga", "Sb", "Ga", "Sb", "Ga", "P", "Al", "P", "Ge", "Ge", "Ge", "Ge", "Ge", "Ge", "Ge", "Ge", "Ge", "Ge", "Ge", "Ge", "Ge", "Ge", "Ge", "Ge", "Ge", "Ge", "Ge", "Ge", "Ge", "Ge", "Ge", "Ge", "Ge", "Ge", "Ge", "Ge", "Ge", "Ge", "Ge", "Ge", "Ge", "Ge", "Ge", "Ge", "Ge", "Ge", "Ge", "Ge", "Ge", "Ge", "Ge", "Ge", "Ge", "Ge", "Ge", "Ge", "Ge", "Ge", "Ge", "Ge", "Ge", "Ge", "Ge", "Ge", "Ge", "Ge", "Ge", "Ge", "Ge", "Ge", "Ge", "Ge"], "positions_A": [[0.143, 0.154, 0.986], [0.008, 1.416, 3.042], [2.023, 2.712, 3.144], [2.009, 4.158, 0.991], [7.988, 0.028, 5.025], [0.006, 1.416, 6.958], [2.003, 2.684, 6.865], [2.031, 4.107, 5.024], [7.815, 5.527, 1.001], [0.01, 7.06, 3.054], [2.009, 8.721, 2.983], [2.031, 10.009, 0.963], [0.031, 5.364, 5.003], [7.987, 7.052, 6.941], [2.115, 8.581, 6.977], [2.021, 9.996, 5.01], [3.895, 0.161, 1.007], [3.99, 1.408, 3.041], [5.963, 2.781, 3.009], [5.943, 4.118, 0.971], [4.0, 0.051, 5.003], [3.992, 1.409, 6.963], [5.987, 2.754, 6.978], [5.973, 4.122, 5.014], [4.126, 5.661, 0.852], [3.997, 7.069, 3.026], [5.997, 8.641, 3.193], [5.993, 9.966, 0.982], [3.976, 5.497, 5.093], [3.984, 7.047, 6.917], [5.838, 8.496, 6.814], [5.971, 10.033, 5.044], [0.143, 0.154, 8.978], [0.008, 1.416, 11.034], [2.023, 2.712, 11.136], [2.009, 4.158, 8.983], [7.988, 0.028, 13.017], [0.006, 1.416, 14.95], [2.003, 2.684, 14.857], [2.031, 4.107, 13.016], [7.815, 5.527, 8.993], [0.01, 7.06, 11.046], [2.009, 8.721, 10.975], [2.031, 10.009, 8.955], [0.031, 5.364, 12.995], [7.987, 7.052, 14.933], [2.115, 8.581, 14.969], [2.021, 9.996, 13.002], [3.895, 0.161, 8.998], [3.99, 1.408, 11.033], [5.963, 2.781, 11.001], [5.943, 4.118, 8.963], [4.0, 0.051, 12.994], [3.992, 1.409, 14.955], [5.987, 2.754, 14.97], [5.973, 4.122, 13.006], [4.126, 5.661, 8.844], [3.997, 7.069, 11.018], [5.997, 8.641, 11.185], [5.993, 9.966, 8.974], [3.976, 5.497, 13.085], [3.984, 7.047, 14.909], [5.838, 8.496, 14.806], [5.971, 10.033, 13.036], [7.99, 0.0, 16.983], [7.99, 1.412, 18.98], [1.998, 2.825, 18.98], [1.998, 4.238, 16.983], [7.99, 0.0, 20.978], [7.99, 1.412, 22.975], [1.998, 2.825, 22.975], [1.998, 4.238, 20.978], [7.99, 0.0, 24.973], [7.99, 1.412, 26.971], [1.998, 2.825, 26.971], [1.998, 4.238, 24.973], [7.99, 0.0, 28.968], [7.99, 1.412, 30.966], [1.998, 2.825, 30.966], [1.998, 4.238, 28.968], [7.99, 5.65, 16.983], [7.99, 7.062, 18.98], [1.998, 8.475, 18.98], [1.998, 9.888, 16.983], [7.99, 5.65, 20.978], [7.99, 7.062, 22.975], [1.998, 8.475, 22.975], [1.998, 9.888, 20.978], [7.99, 5.65, 24.973], [7.99, 7.062, 26.971], [1.998, 8.475, 26.971], [1.998, 9.888, 24.973], [7.99, 5.65, 28.968], [7.99, 7.062, 30.966], [1.998, 8.475, 30.966], [1.998, 9.888, 28.968], [3.995, 0.0, 16.983], [3.995, 1.412, 18.98], [5.993, 2.825, 18.98], [5.993, 4.238, 16.983], [3.995, 0.0, 20.978], [3.995, 1.412, 22.975], [5.993, 2.825, 22.975], [5.993, 4.238, 20.978], [3.995, 0.0, 24.973], [3.995, 1.412, 26.971], [5.993, 2.825, 26.971], [5.993, 4.238, 24.973], [3.995, 0.0, 28.968], [3.995, 1.412, 30.966], [5.993, 2.825, 30.966], [5.993, 4.238, 28.968], [3.995, 5.65, 16.983], [3.995, 7.062, 18.98], [5.993, 8.475, 18.98], [5.993, 9.888, 16.983], [3.995, 5.65, 20.978], [3.995, 7.062, 22.975], [5.993, 8.475, 22.975], [5.993, 9.888, 20.978], [3.995, 5.65, 24.973], [3.995, 7.062, 26.971], [5.993, 8.475, 26.971], [5.993, 9.888, 24.973], [3.995, 5.65, 28.968], [3.995, 7.062, 30.966], [5.993, 8.475, 30.966], [5.993, 9.888, 28.968]]}, "superlattice_after_relaxing": {"cell_A": [[7.99, 0.0, 0.0], [0.0, 11.3, 0.0], [0.0, 0.0, 31.965]], "symbols": ["Al", "P", "Ga", "Sb", "Ga", "P", "Ga", "P", "Ga", "Sb", "Ga", "P", "Ga", "Sb", "Ga", "P", "Ga", "P", "Ga", "P", "Ga", "P", "Ga", "P", "Ga", "Sb", "Ga", "Sb", "Ga", "P", "Al", "P", "Al", "P", "Ga", "Sb", "Ga", "P", "Ga", "P", "Ga", "Sb", "Ga", "P", "Ga", "Sb", "Ga", "P", "Ga", "P", "Ga", "P", "Ga", "P", "Ga", "P", "Ga", "Sb", "Ga", "Sb", "Ga", "P", "Al", "P", "Ge", "Ge", "Ge", "Ge", "Ge", "Ge", "Ge", "Ge", "Ge", "Ge", "Ge", "Ge", "Ge", "Ge", "Ge", "Ge", "Ge", "Ge", "Ge", "Ge", "Ge", "Ge", "Ge", "Ge", "Ge", "Ge", "Ge", "Ge", "Ge", "Ge", "Ge", "Ge", "Ge", "Ge", "Ge", "Ge", "Ge", "Ge", "Ge", "Ge", "Ge", "Ge", "Ge", "Ge", "Ge", "Ge", "Ge", "Ge", "Ge", "Ge", "Ge", "Ge", "Ge", "Ge", "Ge", "Ge", "Ge", "Ge", "Ge", "Ge", "Ge", "Ge", "Ge", "Ge"], "positions_A": [[0.158, 0.104, 1.101], [0.008, 1.338, 3.139], [2.016, 2.634, 3.157], [1.992, 4.148, 1.015], [7.988, -0.057, 5.093], [0.003, 1.343, 7.007], [1.999, 2.614, 6.902], [2.03, 4.03, 5.046], [7.824, 5.582, 0.861], [0.006, 6.969, 3.038], [2.003, 8.615, 3.062], [2.004, 9.922, 1.072], [0.027, 5.283, 5.005], [7.986, 6.974, 6.951], [2.116, 8.501, 7.004], [2.022, 9.921, 5.057], [3.862, 0.098, 1.045], [3.992, 1.331, 3.082], [5.978, 2.7, 3.051], [5.993, 4.099, 1.043], [3.997, -0.018, 5.045], [3.992, 1.339, 6.999], [5.988, 2.681, 7.006], [5.969, 4.044, 5.047], [4.154, 5.58, 0.897], [3.993, 6.974, 3.083], [5.994, 8.541, 3.223], [5.997, 9.931, 1.035], [3.975, 5.419, 5.149], [3.984, 6.971, 6.968], [5.836, 8.419, 6.847], [5.966, 9.952, 5.068], [0.14, 0.072, 9.008], [0.004, 1.343, 11.047], [2.018, 2.635, 11.176], [2.008, 4.091, 9.023], [7.994, -0.04, 13.021], [0.002, 1.362, 14.954], [1.998, 2.704, 15.033], [2.026, 4.009, 13.079], [7.815, 5.465, 9.023], [0.009, 6.988, 11.095], [2.006, 8.648, 10.956], [2.027, 9.932, 8.955], [0.02, 5.263, 13.039], [7.989, 7.004, 14.947], [2.13, 8.502, 14.871], [2.019, 9.93, 12.95], [3.892, 0.078, 9.02], [3.988, 1.336, 11.044], [5.962, 2.702, 10.983], [5.947, 4.053, 8.973], [3.992, -0.016, 13.004], [3.992, 1.366, 14.967], [5.992, 2.716, 14.954], [5.97, 4.025, 12.969], [4.129, 5.59, 8.894], [3.991, 6.995, 11.072], [5.992, 8.567, 11.236], [5.991, 9.882, 9.013], [3.982, 5.393, 13.125], [3.982, 6.976, 14.924], [5.829, 8.482, 14.922], [5.97, 9.963, 13.087], [7.985, 0.022, 16.905], [7.992, 1.493, 18.897], [2.009, 2.906, 18.972], [2.016, 4.234, 16.939], [7.991, 0.082, 20.914], [7.993, 1.494, 22.924], [2.001, 2.904, 22.937], [1.994, 4.323, 20.955], [7.99, 0.092, 24.938], [7.993, 1.489, 26.955], [2.001, 2.903, 26.92], [2.001, 4.311, 24.928], [7.981, 0.077, 28.963], [8.004, 1.439, 30.992], [1.994, 2.811, 30.757], [2.0, 4.345, 28.882], [7.991, 5.595, 17.116], [7.988, 7.149, 18.988], [1.998, 8.57, 18.917], [2.029, 9.931, 16.865], [7.993, 5.743, 20.978], [7.991, 7.146, 22.968], [1.998, 8.561, 22.963], [1.994, 9.959, 20.942], [7.994, 5.722, 24.945], [7.991, 7.148, 26.921], [1.998, 8.56, 26.985], [2.0, 9.978, 24.973], [8.003, 5.756, 28.914], [7.979, 7.092, 30.948], [1.997, 8.536, 31.055], [1.995, 9.962, 29.02], [4.002, 0.077, 16.96], [3.993, 1.497, 18.958], [5.982, 2.907, 18.951], [5.974, 4.233, 16.897], [3.997, 0.063, 20.94], [3.996, 1.49, 22.936], [5.993, 2.907, 22.958], [5.999, 4.321, 20.955], [3.999, 0.092, 24.948], [3.995, 1.488, 26.962], [5.993, 2.909, 26.999], [5.993, 4.31, 24.974], [4.004, 0.067, 28.963], [3.981, 1.447, 30.977], [5.995, 2.852, 30.984], [5.994, 4.344, 29.008], [3.992, 5.705, 16.939], [3.998, 7.156, 18.921], [5.994, 8.575, 18.941], [5.962, 9.922, 16.903], [3.996, 5.733, 20.921], [3.997, 7.144, 22.926], [5.995, 8.558, 22.944], [5.999, 9.961, 20.947], [3.995, 5.728, 24.925], [3.997, 7.148, 26.916], [5.995, 8.555, 26.911], [5.993, 9.979, 24.93], [3.986, 5.757, 28.921], [4.008, 7.093, 30.967], [5.995, 8.483, 30.824], [5.995, 9.966, 28.898]]}, "run_times": ["r²SCAN+rVV10 relaxation of a strained layer in VASP, 2 runs (4 to 32 atoms): 65 to 1,836 s each on 16 vCPUs (AMD EPYC, Intel Xeon).", "r²SCAN and HSE06 levels of a strained layer in VASP, 2 runs (4 to 32 atoms): 246 to 1,828 s each on 16 vCPUs (AMD EPYC, Intel Xeon).", "r²SCAN levels of a strained layer, without and with spin–orbit coupling, in VASP, 2 runs (4 to 32 atoms): 62 to 657 s each on 16 vCPUs (Intel Xeon).", "r²SCAN relaxation of the superlattice in VASP (128 atoms): 5,017 s on 60 vCPUs (AMD EPYC)."]}